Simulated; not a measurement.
{"formula": "Ti8Nb2Rh", "space_group": "C2/m", "property": "altermagnetism and spin splitting", "method": {"name": "r²SCAN", "program": "dft", "known_error": "Its classing of a given order agreed with a second analysis for all 137 antiferromagnets in our tests, so it is as sure as the calculated order and structure."}, "notes": ["In the calculated order, spins are opposed in all of the Ti4–Ti4 pairs at 2.78 Å and in none of the Ti2–Ti3 pairs at 2.78 Å. An element's sites are numbered as they come in the structure. The real crystal's pattern can be another."], "caution": "The crystal's structure or ground state is in some doubt; see the notes after the results.", "structure": {"cell": {"a": 15.319, "b": 4.511, "c": 5.369, "beta": 90.49}, "sites": [["Ti", "4i", 0.0819, 0, 0.5854], ["Ti", "4i", 0.1692, 0, 0.0979], ["Ti", "4i", 0.3551, 0, 0.1987], ["Ti", "4i", 0.4554, 0, 0.7245], ["Nb", "4i", 0.2684, 0, 0.6488], ["Rh", "2a", 0, 0, 0]], "relaxed_in": "r²SCAN", "starting_structure": "a calculated one from the Alexandria database"}, "values": {"is_altermagnet": false, "largest_spin_moment_within_a_sphere_μB": 0.41}, "ground_state": {"method": "r²SCAN", "program": "dft", "energy_above_hull_meV_per_atom": 39, "magnetic_order": "antiferromagnetic", "kind_of_order_is_decided_in_this_method": false}, "notes_on_the_results": {"notes": ["It isn't an altermagnet, since an inversion takes one spin's atoms to the other's, which makes the two spins' bands the same at every k-point. None of the orders that were searched is one.", "The remaining notes are on the crystal's structure and ground state.", "The magnetic order is undecided, since the lowest states are too close to rank with confidence. DFT often gives a metal weak moments that the real one lacks, so this one's may not be real."]}}